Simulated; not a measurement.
{"material": "amorphous Ga₀.₇Ti₀.₃O₁.₆₅ on GaN", "family": "amorphous insulators on GaN and silicon carbide", "design": {"channel": "GaN", "host": "Ga", "guest": "Ti", "share": 0.3, "nitrogen": 0}, "what": "one periodic stack of amorphous Ga₀.₇Ti₀.₃O₁.₆₅ and GaN(0001), with two interfaces", "formula": "Ga152Ti14H18N120O85", "method": "Quenched from the melt with the learned potential PET-MAD, and partly relaxed in r²SCAN with the channel's inner planes held. The barriers use this stack's line-up, HSE06 edges for the channel, and dielectric-dependent PBE0 edges for the vibrating glass. The channel is two mirrored halves, whose backs are capped with hydrogen and face each other across a gap.", "check_against_measurements": {"summary": "Barriers for holes were compared with 18 photoemission values from three groups, mostly of simple oxides on GaN. A change of insulator within one group's values was 0.63 eV off, against 1.03 eV for predicting no change, but among the metal oxides alone it was hardly better than predicting no change. Barriers for electrons failed the same check (1.6 eV off, no better than no change), and oxynitrides, the interface's own dipole and the other properties are unchecked.", "properties": {"barrier for holes": {"bar": "missed, with an error in a change of 0.63 eV, where 0.5 was allowed and predicting no change gives 1.03", "least_change_taken_as_resolved": "0.65 eV"}}, "failed": {"barrier for electrons": "an error in a change of 1.63 eV, against a bar of 0.50 and 1.60 for predicting no change"}}, "known_limit": "Against 12 measured cases on GaN and SiC, ten of this method's conduction edges were within about 0.8 eV, as often high as low. MgO's was about 3 eV too low, and that of an oxide of Al and Ti 1.5 eV too high. So a change in the barrier for electrons between insulators was no better than predicting none.", "caveats": ["By our own rule, a cell is partly crystallised if its cations' strongest Bragg peak is over half a perfect crystal's. Glassy ones have 0.15 to 0.4 of it, and some lie between.", "The hybrid's gaps of these glasses can miss those of real films by about 2 eV either way. Silica's is 9.9 eV against a measured 8.9 (Afanas'ev and Stesmans, 2000), and MgO's barriers on GaN are 2.3 eV for holes and 0.1 for electrons, against a measured 1.2 and 2.8 (Supardan and colleagues, 2019)."], "against_photoemission": "This very pair wasn't compared. In the check's Ga₂O₃ on GaN, the insulator's conduction edge over the channel's valence edge is 0.38 eV below one group's measured value, and the barrier for holes is within 0.1 eV of one group's measured value. This design may miss by another amount.", "quench_ps": 14.4, "partly_crystallised": false, "strongest_bragg_peak_of_the_cations": 0.222, "barriers_ev": {"electrons": 0.961, "holes": 1.109}, "r2scan_gap_at_one_k_point_ev": 2.102, "largest_force_left_ev_angstrom": 0.059, "structure_from_learned_potential": {"lattice_angstrom": [[9.567, 5.524, 0.0], [-9.567, 5.524, 0.0], [0.0, 0.0, 46.151]], "sites_fractional": [["Ga", 0.0007, 0.5003, 0.6082], ["Ga", 0.169, 0.8313, 0.6068], ["Ga", 0.9977, 0.9951, 0.6096], ["Ga", 0.1649, 0.3268, 0.6071], ["Ga", 0.3317, 0.6593, 0.6068], ["Ga", 0.3356, 0.1642, 0.6069], ["Ga", 0.4982, 0.4939, 0.6084], ["Ga", 0.6675, 0.8292, 0.6083], ["Ga", 0.5038, 0.998, 0.6068], ["Ga", 0.6694, 0.3377, 0.606], ["Ga", 0.8372, 0.6681, 0.6065], ["Ga", 0.8356, 0.1654, 0.6101], ["N", 0.1671, 0.664, 0.5937], ["N", 0.3361, 0.9974, 0.5936], ["N", 0.1656, 0.1597, 0.5946], ["N", 0.3325, 0.4939, 0.5935], ["N", 0.5, 0.8283, 0.5946], ["N", 0.4998, 0.3304, 0.5931], ["N", 0.6653, 0.661, 0.5942], ["N", 0.8327, 0.9991, 0.5946], ["N", 0.6703, 0.1683, 0.5949], ["N", 0.8374, 0.5014, 0.5932], ["N", 0.0045, 0.8344, 0.5936], ["N", 0.9994, 0.3325, 0.595], ["Ga", 0.1663, 0.6661, 0.5515], ["Ga", 0.3336, 0.9997, 0.5514], ["Ga", 0.1661, 0.1652, 0.552], ["Ga", 0.3335, 0.4991, 0.5515], ["Ga", 0.5003, 0.8325, 0.5518], ["Ga", 0.4997, 0.3333, 0.5512], ["Ga", 0.6661, 0.6656, 0.5519], ["Ga", 0.8334, 0.0002, 0.5523], ["Ga", 0.6678, 0.1671, 0.552], ["Ga", 0.8343, 0.5005, 0.5512], ["Ga", 0.0009, 0.8343, 0.5516], ["Ga", 0.9994, 0.333, 0.5522], ["N", 0.0, 0.5, 0.5378], ["N", 0.1667, 0.8333, 0.5378], ["N", 0.0, 0.0, 0.5378], ["N", 0.1667, 0.3333, 0.5378], ["N", 0.3333, 0.6667, 0.5378], ["N", 0.3333, 0.1667, 0.5378], ["N", 0.5, 0.5, 0.5378], ["N", 0.6667, 0.8333, 0.5378], ["N", 0.5, 0.0, 0.5378], ["N", 0.6667, 0.3333, 0.5378], ["N", 0.8333, 0.6667, 0.5378], ["N", 0.8333, 0.1667, 0.5378], ["Ga", 0.0, 0.5, 0.4954], ["Ga", 0.1667, 0.8333, 0.4954], ["Ga", 0.0, 0.0, 0.4954], ["Ga", 0.1667, 0.3333, 0.4954], ["Ga", 0.3333, 0.6667, 0.4954], ["Ga", 0.3333, 0.1667, 0.4954], ["Ga", 0.5, 0.5, 0.4954], ["Ga", 0.6667, 0.8333, 0.4954], ["Ga", 0.5, 0.0, 0.4954], ["Ga", 0.6667, 0.3333, 0.4954], ["Ga", 0.8333, 0.6667, 0.4954], ["Ga", 0.8333, 0.1667, 0.4954], ["N", 0.1667, 0.6667, 0.4815], ["N", 0.3333, 1.0, 0.4815], ["N", 0.1667, 0.1667, 0.4815], ["N", 0.3333, 0.5, 0.4815], ["N", 0.5, 0.8333, 0.4815], ["N", 0.5, 0.3333, 0.4815], ["N", 0.6667, 0.6667, 0.4815], ["N", 0.8333, 1.0, 0.4815], ["N", 0.6667, 0.1667, 0.4815], ["N", 0.8333, 0.5, 0.4815], ["N", 0.0, 0.8333, 0.4815], ["N", 1.0, 0.3333, 0.4815], ["Ga", 0.1667, 0.6667, 0.4391], ["Ga", 0.3333, 1.0, 0.4391], ["Ga", 0.1667, 0.1667, 0.4391], ["Ga", 0.3333, 0.5, 0.4391], ["Ga", 0.5, 0.8333, 0.4391], ["Ga", 0.5, 0.3333, 0.4391], ["Ga", 0.6667, 0.6667, 0.4391], ["Ga", 0.8333, 1.0, 0.4391], ["Ga", 0.6667, 0.1667, 0.4391], ["Ga", 0.8333, 0.5, 0.4391], ["Ga", 0.0, 0.8333, 0.4391], ["Ga", 1.0, 0.3333, 0.4391], ["N", 0.0, 0.5, 0.4253], ["N", 0.1667, 0.8333, 0.4253], ["N", 0.0, 0.0, 0.4253], ["N", 0.1667, 0.3333, 0.4253], ["N", 0.3333, 0.6667, 0.4253], ["N", 0.3333, 0.1667, 0.4253], ["N", 0.5, 0.5, 0.4253], ["N", 0.6667, 0.8333, 0.4253], ["N", 0.5, 0.0, 0.4253], ["N", 0.6667, 0.3333, 0.4253], ["N", 0.8333, 0.6667, 0.4253], ["N", 0.8333, 0.1667, 0.4253], ["Ga", 0.0, 0.5, 0.3829], ["Ga", 0.1667, 0.8333, 0.3829], ["Ga", 0.0, 0.0, 0.3829], ["Ga", 0.1667, 0.3333, 0.3829], ["Ga", 0.3333, 0.6667, 0.3829], ["Ga", 0.3333, 0.1667, 0.3829], ["Ga", 0.5, 0.5, 0.3829], ["Ga", 0.6667, 0.8333, 0.3829], ["Ga", 0.5, 0.0, 0.3829], ["Ga", 0.6667, 0.3333, 0.3829], ["Ga", 0.8333, 0.6667, 0.3829], ["Ga", 0.8333, 0.1667, 0.3829], ["N", 0.1667, 0.6667, 0.369], ["N", 0.3333, 1.0, 0.369], ["N", 0.1667, 0.1667, 0.369], ["N", 0.3333, 0.5, 0.369], ["N", 0.5, 0.8333, 0.369], ["N", 0.5, 0.3333, 0.369], ["N", 0.6667, 0.6667, 0.369], ["N", 0.8333, 1.0, 0.369], ["N", 0.6667, 0.1667, 0.369], ["N", 0.8333, 0.5, 0.369], ["N", 0.0, 0.8333, 0.369], ["N", 1.0, 0.3333, 0.369], ["H", 0.3333, 1.0, 0.3469], ["H", 0.1667, 0.1667, 0.3469], ["H", 0.3333, 0.5, 0.3469], ["H", 0.5, 0.8333, 0.3469], ["H", 0.6667, 0.6667, 0.3469], ["H", 0.6667, 0.1667, 0.3469], ["H", 0.8333, 0.5, 0.3469], ["H", 0.0, 0.8333, 0.3469], ["H", 1.0, 0.3333, 0.3469], ["Ga", 0.9959, 0.4985, 0.0009], ["Ga", 0.165, 0.8349, 0.0015], ["Ga", 0.0007, 0.9998, 0.0018], ["Ga", 0.1685, 0.333, 0.9982], ["Ga", 0.3279, 0.6631, 0.9991], ["Ga", 0.3334, 0.1671, 0.9992], ["Ga", 0.5002, 0.4975, 0.9998], ["Ga", 0.6685, 0.8308, 0.001], ["Ga", 0.4954, 0.9993, 0.9988], ["Ga", 0.666, 0.3308, 0.9998], ["Ga", 0.8306, 0.6617, 0.9984], ["Ga", 0.8293, 0.1594, 0.9986], ["N", 0.1649, 0.6662, 0.0143], ["N", 0.3322, 0.0014, 0.0142], ["N", 0.1691, 0.1686, 0.0142], ["N", 0.3336, 0.4999, 0.0133], ["N", 0.4972, 0.8316, 0.012], ["N", 0.4996, 0.3309, 0.0135], ["N", 0.6654, 0.662, 0.0143], ["N", 0.8331, 0.9995, 0.0149], ["N", 0.6653, 0.1634, 0.0133], ["N", 0.8291, 0.4966, 0.0146], ["N", 0.9952, 0.829, 0.0138], ["N", 0.9982, 0.3294, 0.0119], ["Ga", 0.1666, 0.6666, 0.0563], ["Ga", 0.3338, 0.0009, 0.0562], ["Ga", 0.1677, 0.1676, 0.0561], ["Ga", 0.3335, 0.4999, 0.0557], ["Ga", 0.4992, 0.833, 0.0553], ["Ga", 0.5, 0.333, 0.0559], ["Ga", 0.6668, 0.6658, 0.0561], ["Ga", 0.8331, 0.0004, 0.0565], ["Ga", 0.6669, 0.1664, 0.0557], ["Ga", 0.8323, 0.4999, 0.0563], ["Ga", 0.9986, 0.8322, 0.0562], ["Ga", 0.9999, 0.3324, 0.0553], ["N", 0.0, 0.5, 0.0701], ["N", 0.1667, 0.8333, 0.0701], ["N", 0.0, 0.0, 0.0701], ["N", 0.1667, 0.3333, 0.0701], ["N", 0.3333, 0.6667, 0.0701], ["N", 0.3333, 0.1667, 0.0701], ["N", 0.5, 0.5, 0.0701], ["N", 0.6667, 0.8333, 0.0701], ["N", 0.5, 0.0, 0.0701], ["N", 0.6667, 0.3333, 0.0701], ["N", 0.8333, 0.6667, 0.0701], ["N", 0.8333, 0.1667, 0.0701], ["Ga", 0.0, 0.5, 0.1126], ["Ga", 0.1667, 0.8333, 0.1126], ["Ga", 0.0, 0.0, 0.1126], ["Ga", 0.1667, 0.3333, 0.1126], ["Ga", 0.3333, 0.6667, 0.1126], ["Ga", 0.3333, 0.1667, 0.1126], ["Ga", 0.5, 0.5, 0.1126], ["Ga", 0.6667, 0.8333, 0.1126], ["Ga", 0.5, 0.0, 0.1126], ["Ga", 0.6667, 0.3333, 0.1126], ["Ga", 0.8333, 0.6667, 0.1126], ["Ga", 0.8333, 0.1667, 0.1126], ["N", 0.1667, 0.6667, 0.1264], ["N", 0.3333, 1.0, 0.1264], ["N", 0.1667, 0.1667, 0.1264], ["N", 0.3333, 0.5, 0.1264], ["N", 0.5, 0.8333, 0.1264], ["N", 0.5, 0.3333, 0.1264], ["N", 0.6667, 0.6667, 0.1264], ["N", 0.8333, 1.0, 0.1264], ["N", 0.6667, 0.1667, 0.1264], ["N", 0.8333, 0.5, 0.1264], ["N", 0.0, 0.8333, 0.1264], ["N", 1.0, 0.3333, 0.1264], ["Ga", 0.1667, 0.6667, 0.1688], ["Ga", 0.3333, 1.0, 0.1688], ["Ga", 0.1667, 0.1667, 0.1688], ["Ga", 0.3333, 0.5, 0.1688], ["Ga", 0.5, 0.8333, 0.1688], ["Ga", 0.5, 0.3333, 0.1688], ["Ga", 0.6667, 0.6667, 0.1688], ["Ga", 0.8333, 1.0, 0.1688], ["Ga", 0.6667, 0.1667, 0.1688], ["Ga", 0.8333, 0.5, 0.1688], ["Ga", 0.0, 0.8333, 0.1688], ["Ga", 1.0, 0.3333, 0.1688], ["N", 0.0, 0.5, 0.1827], ["N", 0.1667, 0.8333, 0.1827], ["N", 0.0, 0.0, 0.1827], ["N", 0.1667, 0.3333, 0.1827], ["N", 0.3333, 0.6667, 0.1827], ["N", 0.3333, 0.1667, 0.1827], ["N", 0.5, 0.5, 0.1827], ["N", 0.6667, 0.8333, 0.1827], ["N", 0.5, 0.0, 0.1827], ["N", 0.6667, 0.3333, 0.1827], ["N", 0.8333, 0.6667, 0.1827], ["N", 0.8333, 0.1667, 0.1827], ["Ga", 0.0, 0.5, 0.2251], ["Ga", 0.1667, 0.8333, 0.2251], ["Ga", 0.0, 0.0, 0.2251], ["Ga", 0.1667, 0.3333, 0.2251], ["Ga", 0.3333, 0.6667, 0.2251], ["Ga", 0.3333, 0.1667, 0.2251], ["Ga", 0.5, 0.5, 0.2251], ["Ga", 0.6667, 0.8333, 0.2251], ["Ga", 0.5, 0.0, 0.2251], ["Ga", 0.6667, 0.3333, 0.2251], ["Ga", 0.8333, 0.6667, 0.2251], ["Ga", 0.8333, 0.1667, 0.2251], ["N", 0.1667, 0.6667, 0.239], ["N", 0.3333, 1.0, 0.239], ["N", 0.1667, 0.1667, 0.239], ["N", 0.3333, 0.5, 0.239], ["N", 0.5, 0.8333, 0.239], ["N", 0.5, 0.3333, 0.239], ["N", 0.6667, 0.6667, 0.239], ["N", 0.8333, 1.0, 0.239], ["N", 0.6667, 0.1667, 0.239], ["N", 0.8333, 0.5, 0.239], ["N", 0.0, 0.8333, 0.239], ["N", 1.0, 0.3333, 0.239], ["H", 0.3333, 1.0, 0.2611], ["H", 0.1667, 0.1667, 0.2611], ["H", 0.3333, 0.5, 0.2611], ["H", 0.5, 0.8333, 0.2611], ["H", 0.6667, 0.6667, 0.2611], ["H", 0.6667, 0.1667, 0.2611], ["H", 0.8333, 0.5, 0.2611], ["H", 0.0, 0.8333, 0.2611], ["H", 1.0, 0.3333, 0.2611], ["O", 0.9972, 0.5315, 0.6489], ["O", 0.6124, 0.8179, 0.8613], ["O", 0.4689, 0.2024, 0.7459], ["Ti", 0.5254, 0.9161, 0.7802], ["O", 0.638, 0.5577, 0.7449], ["Ti", 0.8211, 0.4812, 0.9337], ["O", 0.3141, 0.6362, 0.7567], ["O", 0.9263, 0.6343, 0.8318], ["Ti", 0.0373, 0.2256, 0.6806], ["O", 0.7772, 0.8359, 0.9129], ["Ga", 0.2485, 0.5503, 0.7218], ["O", 0.3341, 0.1772, 0.9581], ["O", 0.1934, 0.1326, 0.8021], ["O", 0.6689, 0.4845, 0.9168], ["O", 0.9572, 0.8568, 0.7919], ["O", 0.415, 0.9843, 0.8583], ["O", 0.9654, 0.9668, 0.6487], ["Ti", 0.3268, 0.5127, 0.9338], ["O", 0.3664, 0.1547, 0.6467], ["Ga", 0.8819, 0.3601, 0.7243], ["Ti", 0.0649, 0.6096, 0.764], ["Ti", 0.0162, 0.977, 0.7229], ["Ga", 0.6252, 0.4055, 0.839], ["Ga", 0.301, 0.565, 0.7933], ["O", 0.23, 0.6966, 0.7019], ["O", 0.1621, 0.2078, 0.8608], ["O", 0.6748, 0.2819, 0.8567], ["O", 0.1317, 0.594, 0.7997], ["Ga", 0.8735, 0.7662, 0.8283], ["Ga", 0.5216, 0.4557, 0.7761], ["O", 0.5128, 0.9996, 0.6473], ["Ti", 0.3152, 0.8393, 0.8349], ["O", 0.4127, 0.5813, 0.7001], ["O", 0.8879, 0.566, 0.7594], ["O", 0.4348, 0.3419, 0.6996], ["Ti", 0.5491, 0.6557, 0.8365], ["O", 0.0167, 0.0268, 0.9628], ["O", 0.1986, 0.3414, 0.9582], ["O", 0.1585, 0.4075, 0.693], ["O", 0.4104, 0.5256, 0.8571], ["O", 0.0026, 0.5989, 0.9124], ["Ga", 0.3182, 0.4741, 0.6657], ["O", 0.964, 0.798, 0.7153], ["O", 0.2187, 0.5149, 0.9062], ["O", 0.5055, 0.6558, 0.9198], ["O", 0.6193, 0.9915, 0.9127], ["O", 0.4477, 0.9439, 0.7476], ["Ga", 0.3533, 0.9952, 0.6633], ["Ga", 0.8196, 0.2669, 0.8756], ["O", 0.6756, 0.8086, 0.6477], ["O", 0.4576, 0.4503, 0.6475], ["O", 0.1847, 0.6806, 0.854], ["O", 0.1769, 0.0385, 0.7471], ["O", 0.356, 0.3597, 0.7547], ["Ga", 0.8489, 0.9489, 0.7855], ["O", 0.6823, 0.925, 0.7632], ["O", 0.6651, 0.3242, 0.959], ["O", 0.1216, 0.1411, 0.7001], ["Ga", 0.1505, 0.9612, 0.7855], ["O", 0.5957, 0.0813, 0.7964], ["O", 0.715, 0.6219, 0.6916], ["Ti", 0.9889, 0.5165, 0.8275], ["Ga", 0.4952, 0.1591, 0.8729], ["O", 0.6773, 0.5934, 0.8406], ["Ga", 0.5536, 0.1226, 0.7245], ["O", 0.1887, 0.3893, 0.809], ["O", 0.4529, 0.2924, 0.8576], ["O", 0.6004, 0.369, 0.7985], ["O", 0.2428, 0.901, 0.809], ["Ga", 0.8217, 0.6178, 0.7271], ["O", 0.0577, 0.4716, 0.7395], ["O", 0.7363, 0.8263, 0.8162], ["O", 0.4863, 0.1591, 0.9134], ["Ga", 0.1723, 0.6612, 0.664], ["Ti", 0.1137, 0.2115, 0.8204], ["Ga", 0.112, 0.5711, 0.886], ["Ga", 0.7976, 0.9704, 0.8462], ["O", 0.8989, 0.2143, 0.7073], ["O", 0.9832, 0.5223, 0.9621], ["O", 0.9302, 0.0342, 0.7498], ["O", 0.7081, 0.8264, 0.9631], ["O", 0.9372, 0.9167, 0.8567], ["O", 0.838, 0.9356, 0.7], ["Ti", 0.3299, 0.2174, 0.7325], ["Ga", 0.1678, 0.1711, 0.9392], ["O", 0.9201, 0.0952, 0.8128], ["O", 0.5971, 0.2158, 0.6873], ["O", 0.4833, 0.0233, 0.9591], ["O", 0.2767, 0.8246, 0.9151], ["O", 0.1792, 0.8449, 0.9617], ["Ti", 0.6502, 0.1289, 0.936], ["Ga", 0.1437, 0.6761, 0.9435], ["O", 0.8527, 0.4884, 0.703], ["O", 0.1913, 0.034, 0.9103], ["O", 0.1538, 0.7919, 0.7545], ["O", 0.1551, 0.3055, 0.6468], ["Ga", 0.5092, 0.3102, 0.6665], ["O", 0.2089, 0.8315, 0.647], ["Ga", 0.6732, 0.6648, 0.9394], ["O", 0.8583, 0.3744, 0.8066], ["Ga", 0.3369, 0.3506, 0.8738], ["O", 0.6298, 0.0158, 0.7059], ["O", 0.7283, 0.2449, 0.7472], ["O", 0.4224, 0.7755, 0.8105], ["Ga", 0.0582, 0.0418, 0.8847], ["O", 0.8203, 0.1097, 0.8689], ["O", 0.9815, 0.4232, 0.8629], ["Ga", 0.6957, 0.271, 0.7863], ["Ga", 0.2826, 0.8525, 0.726], ["Ti", 0.3079, 0.9787, 0.9313], ["O", 0.0065, 0.1182, 0.9143], ["O", 0.2838, 0.6305, 0.9592], ["Ga", 0.8568, 0.9857, 0.9407], ["O", 0.8114, 0.6326, 0.9583], ["O", 0.7905, 0.1134, 0.9586], ["O", 0.3465, 0.3464, 0.9138], ["O", 0.8628, 0.6885, 0.6462], ["Ga", 0.5426, 0.5347, 0.7103], ["Ga", 0.4994, 0.3339, 0.9362], ["Ga", 0.7761, 0.0224, 0.7268], ["O", 0.5064, 0.4942, 0.9593], ["O", 0.6773, 0.3895, 0.6449], ["Ga", 0.6733, 0.1107, 0.6707], ["O", 0.2945, 0.6136, 0.6461], ["Ga", 0.6107, 0.8273, 0.901], ["Ga", 0.8307, 0.5281, 0.6654], ["O", 0.7858, 0.3011, 0.9139], ["Ti", 0.8165, 0.8199, 0.668], ["O", 0.8386, 0.1708, 0.6507], ["O", 0.4794, 0.5704, 0.7987], ["O", 0.3353, 0.0026, 0.702]]}, "structure_after_r2scan": {"lattice_angstrom": [[9.567, 5.524, 0.0], [-9.567, 5.524, 0.0], [0.0, 0.0, 46.151]], "sites_fractional": [["Ga", 0.0024, 0.5024, 0.608], ["Ga", 0.1704, 0.8336, 0.6071], ["Ga", 0.9987, 0.9966, 0.6099], ["Ga", 0.1657, 0.3284, 0.6073], ["Ga", 0.3332, 0.6615, 0.607], ["Ga", 0.3367, 0.1664, 0.6074], ["Ga", 0.4987, 0.4959, 0.6088], ["Ga", 0.6688, 0.8314, 0.6086], ["Ga", 0.5049, 0.0, 0.6073], ["Ga", 0.67, 0.3397, 0.6062], ["Ga", 0.8376, 0.6702, 0.6073], ["Ga", 0.8363, 0.1673, 0.6102], ["N", 0.1688, 0.6665, 0.5937], ["N", 0.3374, 0.9997, 0.5939], ["N", 0.1668, 0.1615, 0.5947], ["N", 0.3332, 0.4958, 0.5936], ["N", 0.5012, 0.8306, 0.5947], ["N", 0.5005, 0.3325, 0.5933], ["N", 0.6662, 0.6631, 0.5945], ["N", 0.8339, 0.0011, 0.5947], ["N", 0.6711, 0.1702, 0.595], ["N", 0.8385, 0.5036, 0.5934], ["N", 0.0053, 0.8354, 0.5939], ["N", 0.0002, 0.334, 0.595], ["Ga", 0.1667, 0.6666, 0.5515], ["Ga", 0.3338, 0.0001, 0.5516], ["Ga", 0.1662, 0.1652, 0.5521], ["Ga", 0.3336, 0.4992, 0.5516], ["Ga", 0.5004, 0.8328, 0.5519], ["Ga", 0.4997, 0.3335, 0.5514], ["Ga", 0.6662, 0.6659, 0.5521], ["Ga", 0.8336, 0.0004, 0.5524], ["Ga", 0.668, 0.1673, 0.5521], ["Ga", 0.8345, 0.501, 0.5514], ["Ga", 0.0009, 0.8343, 0.5518], ["Ga", 0.9996, 0.3333, 0.5522], ["N", 0.0, 0.5, 0.5378], ["N", 0.1667, 0.8333, 0.5378], ["N", 0.0, 0.0, 0.5378], ["N", 0.1667, 0.3333, 0.5378], ["N", 0.3333, 0.6667, 0.5378], ["N", 0.3333, 0.1667, 0.5378], ["N", 0.5, 0.5, 0.5378], ["N", 0.6667, 0.8333, 0.5378], ["N", 0.5, 0.0, 0.5378], ["N", 0.6667, 0.3333, 0.5378], ["N", 0.8333, 0.6667, 0.5378], ["N", 0.8333, 0.1667, 0.5378], ["Ga", 0.0, 0.5, 0.4954], ["Ga", 0.1667, 0.8333, 0.4954], ["Ga", 0.0, 0.0, 0.4954], ["Ga", 0.1667, 0.3333, 0.4954], ["Ga", 0.3333, 0.6667, 0.4954], ["Ga", 0.3333, 0.1667, 0.4954], ["Ga", 0.5, 0.5, 0.4954], ["Ga", 0.6667, 0.8333, 0.4954], ["Ga", 0.5, 0.0, 0.4954], ["Ga", 0.6667, 0.3333, 0.4954], ["Ga", 0.8333, 0.6667, 0.4954], ["Ga", 0.8333, 0.1667, 0.4954], ["N", 0.1667, 0.6667, 0.4815], ["N", 0.3333, 1.0, 0.4815], ["N", 0.1667, 0.1667, 0.4815], ["N", 0.3333, 0.5, 0.4815], ["N", 0.5, 0.8333, 0.4815], ["N", 0.5, 0.3333, 0.4815], ["N", 0.6667, 0.6667, 0.4815], ["N", 0.8333, 1.0, 0.4815], ["N", 0.6667, 0.1667, 0.4815], ["N", 0.8333, 0.5, 0.4815], ["N", 0.0, 0.8333, 0.4815], ["N", 1.0, 0.3333, 0.4815], ["Ga", 0.1667, 0.6667, 0.4391], ["Ga", 0.3333, 1.0, 0.4391], ["Ga", 0.1667, 0.1667, 0.4391], ["Ga", 0.3333, 0.5, 0.4391], ["Ga", 0.5, 0.8333, 0.4391], ["Ga", 0.5, 0.3333, 0.4391], ["Ga", 0.6667, 0.6667, 0.4391], ["Ga", 0.8333, 1.0, 0.4391], ["Ga", 0.6667, 0.1667, 0.4391], ["Ga", 0.8333, 0.5, 0.4391], ["Ga", 0.0, 0.8333, 0.4391], ["Ga", 1.0, 0.3333, 0.4391], ["N", 0.0, 0.5, 0.4253], ["N", 0.1667, 0.8333, 0.4253], ["N", 0.0, 0.0, 0.4253], ["N", 0.1667, 0.3333, 0.4253], ["N", 0.3333, 0.6667, 0.4253], ["N", 0.3333, 0.1667, 0.4253], ["N", 0.5, 0.5, 0.4253], ["N", 0.6667, 0.8333, 0.4253], ["N", 0.5, 0.0, 0.4253], ["N", 0.6667, 0.3333, 0.4253], ["N", 0.8333, 0.6667, 0.4253], ["N", 0.8333, 0.1667, 0.4253], ["Ga", 0.0, 0.5, 0.3829], ["Ga", 0.1667, 0.8333, 0.3829], ["Ga", 0.0, 0.0, 0.3829], ["Ga", 0.1667, 0.3333, 0.3829], ["Ga", 0.3333, 0.6667, 0.3829], ["Ga", 0.3333, 0.1667, 0.3829], ["Ga", 0.5, 0.5, 0.3829], ["Ga", 0.6667, 0.8333, 0.3829], ["Ga", 0.5, 0.0, 0.3829], ["Ga", 0.6667, 0.3333, 0.3829], ["Ga", 0.8333, 0.6667, 0.3829], ["Ga", 0.8333, 0.1667, 0.3829], ["N", 0.1667, 0.6667, 0.369], ["N", 0.3333, 1.0, 0.369], ["N", 0.1667, 0.1667, 0.369], ["N", 0.3333, 0.5, 0.369], ["N", 0.5, 0.8333, 0.369], ["N", 0.5, 0.3333, 0.369], ["N", 0.6667, 0.6667, 0.369], ["N", 0.8333, 1.0, 0.369], ["N", 0.6667, 0.1667, 0.369], ["N", 0.8333, 0.5, 0.369], ["N", 0.0, 0.8333, 0.369], ["N", 1.0, 0.3333, 0.369], ["H", 0.3333, 1.0, 0.3469], ["H", 0.1667, 0.1667, 0.3469], ["H", 0.3333, 0.5, 0.3469], ["H", 0.5, 0.8333, 0.3469], ["H", 0.6667, 0.6667, 0.3469], ["H", 0.6667, 0.1667, 0.3469], ["H", 0.8333, 0.5, 0.3469], ["H", 0.0, 0.8333, 0.3469], ["H", 1.0, 0.3333, 0.3469], ["Ga", 0.9954, 0.5011, 0.0009], ["Ga", 0.1652, 0.838, 0.0016], ["Ga", 0.0002, 0.0026, 0.0019], ["Ga", 0.1685, 0.3357, 0.9983], ["Ga", 0.3273, 0.6654, 0.9993], ["Ga", 0.3328, 0.1696, 0.9993], ["Ga", 0.5, 0.5002, 0.9999], ["Ga", 0.6685, 0.8332, 0.0011], ["Ga", 0.4955, 0.0026, 0.9987], ["Ga", 0.6659, 0.3338, 0.9998], ["Ga", 0.8305, 0.6646, 0.9987], ["Ga", 0.8288, 0.1618, 0.9988], ["N", 0.1644, 0.6686, 0.0143], ["N", 0.3324, 0.0042, 0.0142], ["N", 0.169, 0.1712, 0.0142], ["N", 0.3333, 0.5023, 0.0134], ["N", 0.497, 0.8342, 0.0119], ["N", 0.4994, 0.3334, 0.0135], ["N", 0.6653, 0.6644, 0.0144], ["N", 0.8328, 0.002, 0.015], ["N", 0.6652, 0.1662, 0.0133], ["N", 0.829, 0.4992, 0.0146], ["N", 0.9955, 0.8319, 0.0138], ["N", 0.9981, 0.3319, 0.0119], ["Ga", 0.1666, 0.6669, 0.0563], ["Ga", 0.3337, 0.0012, 0.0562], ["Ga", 0.1678, 0.168, 0.0561], ["Ga", 0.3334, 0.5002, 0.0557], ["Ga", 0.4993, 0.8336, 0.0553], ["Ga", 0.5, 0.3333, 0.0559], ["Ga", 0.6668, 0.6659, 0.0562], ["Ga", 0.8333, 0.0007, 0.0566], ["Ga", 0.6667, 0.1667, 0.0557], ["Ga", 0.8323, 0.5001, 0.0563], ["Ga", 0.9986, 0.8324, 0.0562], ["Ga", 0.9998, 0.3325, 0.0553], ["N", 0.0, 0.5, 0.0701], ["N", 0.1667, 0.8333, 0.0701], ["N", 0.0, 0.0, 0.0701], ["N", 0.1667, 0.3333, 0.0701], ["N", 0.3333, 0.6667, 0.0701], ["N", 0.3333, 0.1667, 0.0701], ["N", 0.5, 0.5, 0.0701], ["N", 0.6667, 0.8333, 0.0701], ["N", 0.5, 0.0, 0.0701], ["N", 0.6667, 0.3333, 0.0701], ["N", 0.8333, 0.6667, 0.0701], ["N", 0.8333, 0.1667, 0.0701], ["Ga", 0.0, 0.5, 0.1126], ["Ga", 0.1667, 0.8333, 0.1126], ["Ga", 0.0, 0.0, 0.1126], ["Ga", 0.1667, 0.3333, 0.1126], ["Ga", 0.3333, 0.6667, 0.1126], ["Ga", 0.3333, 0.1667, 0.1126], ["Ga", 0.5, 0.5, 0.1126], ["Ga", 0.6667, 0.8333, 0.1126], ["Ga", 0.5, 0.0, 0.1126], ["Ga", 0.6667, 0.3333, 0.1126], ["Ga", 0.8333, 0.6667, 0.1126], ["Ga", 0.8333, 0.1667, 0.1126], ["N", 0.1667, 0.6667, 0.1264], ["N", 0.3333, 1.0, 0.1264], ["N", 0.1667, 0.1667, 0.1264], ["N", 0.3333, 0.5, 0.1264], ["N", 0.5, 0.8333, 0.1264], ["N", 0.5, 0.3333, 0.1264], ["N", 0.6667, 0.6667, 0.1264], ["N", 0.8333, 1.0, 0.1264], ["N", 0.6667, 0.1667, 0.1264], ["N", 0.8333, 0.5, 0.1264], ["N", 0.0, 0.8333, 0.1264], ["N", 1.0, 0.3333, 0.1264], ["Ga", 0.1667, 0.6667, 0.1688], ["Ga", 0.3333, 1.0, 0.1688], ["Ga", 0.1667, 0.1667, 0.1688], ["Ga", 0.3333, 0.5, 0.1688], ["Ga", 0.5, 0.8333, 0.1688], ["Ga", 0.5, 0.3333, 0.1688], ["Ga", 0.6667, 0.6667, 0.1688], ["Ga", 0.8333, 1.0, 0.1688], ["Ga", 0.6667, 0.1667, 0.1688], ["Ga", 0.8333, 0.5, 0.1688], ["Ga", 0.0, 0.8333, 0.1688], ["Ga", 1.0, 0.3333, 0.1688], ["N", 0.0, 0.5, 0.1827], ["N", 0.1667, 0.8333, 0.1827], ["N", 0.0, 0.0, 0.1827], ["N", 0.1667, 0.3333, 0.1827], ["N", 0.3333, 0.6667, 0.1827], ["N", 0.3333, 0.1667, 0.1827], ["N", 0.5, 0.5, 0.1827], ["N", 0.6667, 0.8333, 0.1827], ["N", 0.5, 0.0, 0.1827], ["N", 0.6667, 0.3333, 0.1827], ["N", 0.8333, 0.6667, 0.1827], ["N", 0.8333, 0.1667, 0.1827], ["Ga", 0.0, 0.5, 0.2251], ["Ga", 0.1667, 0.8333, 0.2251], ["Ga", 0.0, 0.0, 0.2251], ["Ga", 0.1667, 0.3333, 0.2251], ["Ga", 0.3333, 0.6667, 0.2251], ["Ga", 0.3333, 0.1667, 0.2251], ["Ga", 0.5, 0.5, 0.2251], ["Ga", 0.6667, 0.8333, 0.2251], ["Ga", 0.5, 0.0, 0.2251], ["Ga", 0.6667, 0.3333, 0.2251], ["Ga", 0.8333, 0.6667, 0.2251], ["Ga", 0.8333, 0.1667, 0.2251], ["N", 0.1667, 0.6667, 0.239], ["N", 0.3333, 1.0, 0.239], ["N", 0.1667, 0.1667, 0.239], ["N", 0.3333, 0.5, 0.239], ["N", 0.5, 0.8333, 0.239], ["N", 0.5, 0.3333, 0.239], ["N", 0.6667, 0.6667, 0.239], ["N", 0.8333, 1.0, 0.239], ["N", 0.6667, 0.1667, 0.239], ["N", 0.8333, 0.5, 0.239], ["N", 0.0, 0.8333, 0.239], ["N", 1.0, 0.3333, 0.239], ["H", 0.3333, 1.0, 0.2611], ["H", 0.1667, 0.1667, 0.2611], ["H", 0.3333, 0.5, 0.2611], ["H", 0.5, 0.8333, 0.2611], ["H", 0.6667, 0.6667, 0.2611], ["H", 0.6667, 0.1667, 0.2611], ["H", 0.8333, 0.5, 0.2611], ["H", 0.0, 0.8333, 0.2611], ["H", 1.0, 0.3333, 0.2611], ["O", 0.0011, 0.5357, 0.6487], ["O", 0.6125, 0.829, 0.8616], ["O", 0.468, 0.2112, 0.7469], ["Ti", 0.5302, 0.9344, 0.7815], ["O", 0.6378, 0.5697, 0.7456], ["Ti", 0.8227, 0.4891, 0.9341], ["O", 0.3043, 0.6437, 0.7563], ["O", 0.9295, 0.651, 0.8324], ["Ti", 0.0308, 0.2313, 0.6804], ["O", 0.775, 0.8405, 0.9128], ["Ga", 0.2391, 0.551, 0.722], ["O", 0.3329, 0.1812, 0.9582], ["O", 0.193, 0.1457, 0.8018], ["O", 0.6695, 0.4943, 0.9173], ["O", 0.958, 0.8698, 0.7919], ["O", 0.4168, 0.9967, 0.8588], ["O", 0.9681, 0.9699, 0.6488], ["Ti", 0.325, 0.5173, 0.9337], ["O", 0.3685, 0.1597, 0.6473], ["Ga", 0.8775, 0.3701, 0.7242], ["Ti", 0.0661, 0.6217, 0.7637], ["Ti", 0.0189, 0.9913, 0.7225], ["Ga", 0.623, 0.417, 0.8394], ["Ga", 0.3008, 0.5802, 0.7933], ["O", 0.2257, 0.7009, 0.7023], ["O", 0.1612, 0.2196, 0.8608], ["O", 0.6743, 0.2961, 0.8574], ["O", 0.1315, 0.6083, 0.7997], ["Ga", 0.8742, 0.7801, 0.8285], ["Ga", 0.5224, 0.4722, 0.7768], ["O", 0.5152, 0.0056, 0.6477], ["Ti", 0.3154, 0.8537, 0.8351], ["O", 0.4035, 0.5805, 0.7008], ["O", 0.8895, 0.5804, 0.7587], ["O", 0.4401, 0.3519, 0.7004], ["Ti", 0.5504, 0.6682, 0.8372], ["O", 0.0151, 0.0322, 0.963], ["O", 0.198, 0.3455, 0.9583], ["O", 0.1496, 0.4154, 0.6919], ["O", 0.4109, 0.5373, 0.8574], ["O", 0.0044, 0.6083, 0.9127], ["Ga", 0.3149, 0.4759, 0.666], ["O", 0.9652, 0.8118, 0.715], ["O", 0.2161, 0.5202, 0.906], ["O", 0.5029, 0.6617, 0.92], ["O", 0.6181, 0.9978, 0.913], ["O", 0.4498, 0.9555, 0.7489], ["Ga", 0.3556, 1.0, 0.6637], ["Ga", 0.8194, 0.2802, 0.8755], ["O", 0.6769, 0.8158, 0.648], ["O", 0.4576, 0.4544, 0.6479], ["O", 0.1879, 0.6941, 0.8542], ["O", 0.1787, 0.0528, 0.7468], ["O", 0.3571, 0.3747, 0.7553], ["Ga", 0.8514, 0.9628, 0.7857], ["O", 0.686, 0.9413, 0.764], ["O", 0.6658, 0.33, 0.9591], ["O", 0.1226, 0.1562, 0.6999], ["Ga", 0.1511, 0.9738, 0.7851], ["O", 0.5974, 0.0993, 0.7976], ["O", 0.713, 0.6439, 0.6933], ["Ti", 0.9878, 0.5305, 0.8275], ["Ga", 0.4946, 0.1716, 0.8733], ["O", 0.6772, 0.6049, 0.8412], ["Ga", 0.5504, 0.1296, 0.7247], ["O", 0.19, 0.4049, 0.8094], ["O", 0.4507, 0.3029, 0.8579], ["O", 0.5989, 0.3832, 0.7988], ["O", 0.2419, 0.9159, 0.8096], ["Ga", 0.8212, 0.6326, 0.7268], ["O", 0.0518, 0.4764, 0.7398], ["O", 0.7378, 0.8398, 0.8165], ["O", 0.4867, 0.1696, 0.9137], ["Ga", 0.1758, 0.6665, 0.6641], ["Ti", 0.1151, 0.2259, 0.8203], ["Ga", 0.1143, 0.5828, 0.8859], ["Ga", 0.7988, 0.9839, 0.8465], ["O", 0.8961, 0.2246, 0.7075], ["O", 0.9827, 0.5277, 0.9621], ["O", 0.9324, 0.0461, 0.7497], ["O", 0.7089, 0.8298, 0.9632], ["O", 0.9368, 0.9288, 0.857], ["O", 0.8442, 0.9548, 0.6992], ["Ti", 0.3329, 0.2321, 0.7335], ["Ga", 0.1661, 0.1752, 0.9395], ["O", 0.9221, 0.1087, 0.813], ["O", 0.5995, 0.2236, 0.6877], ["O", 0.484, 0.0317, 0.9592], ["O", 0.279, 0.8323, 0.9153], ["O", 0.18, 0.8503, 0.9617], ["Ti", 0.6519, 0.137, 0.9362], ["Ga", 0.1448, 0.6821, 0.9437], ["O", 0.8493, 0.4993, 0.7028], ["O", 0.1919, 0.0424, 0.9103], ["O", 0.1565, 0.8058, 0.7549], ["O", 0.1556, 0.3096, 0.6469], ["Ga", 0.5108, 0.3172, 0.6671], ["O", 0.2107, 0.8363, 0.6473], ["Ga", 0.6727, 0.6684, 0.9391], ["O", 0.8566, 0.3906, 0.8064], ["Ga", 0.3353, 0.3624, 0.8739], ["O", 0.6291, 0.0222, 0.7065], ["O", 0.7254, 0.2565, 0.7473], ["O", 0.4219, 0.7921, 0.8103], ["Ga", 0.06, 0.0526, 0.8846], ["O", 0.8182, 0.1225, 0.8687], ["O", 0.981, 0.4368, 0.8628], ["Ga", 0.6939, 0.2866, 0.7861], ["Ga", 0.2868, 0.857, 0.7269], ["Ti", 0.3095, 0.9867, 0.9315], ["O", 0.0048, 0.1238, 0.9145], ["O", 0.2826, 0.6346, 0.9593], ["Ga", 0.8552, 0.9898, 0.9407], ["O", 0.8117, 0.6375, 0.9587], ["O", 0.7897, 0.1184, 0.9587], ["O", 0.3466, 0.3548, 0.9139], ["O", 0.8596, 0.6897, 0.6471], ["Ga", 0.5409, 0.5454, 0.7112], ["Ga", 0.4989, 0.3405, 0.9361], ["Ga", 0.777, 0.0327, 0.7272], ["O", 0.5052, 0.499, 0.9594], ["O", 0.6785, 0.3935, 0.645], ["Ga", 0.6743, 0.1164, 0.6714], ["O", 0.2976, 0.6193, 0.6464], ["Ga", 0.6086, 0.8333, 0.9013], ["Ga", 0.8371, 0.53, 0.6645], ["O", 0.7863, 0.3098, 0.9141], ["Ti", 0.8166, 0.8271, 0.6687], ["O", 0.8392, 0.1757, 0.651], ["O", 0.4791, 0.5869, 0.7988], ["O", 0.3431, 0.0071, 0.7025]]}, "definitions": "The barrier for holes is the channel's valence edge less the insulator's, and that for electrons is the insulator's conduction edge less the channel's. By our own rule, the glass's valence edge passes over one filled level for every 20 anions, which in oxides usually puts it 0.2 to 0.7 eV under the highest, and with nitrogen can put it further. Its conduction edge passes over up to as many empty levels that are spread over fewer than ten atoms.", "run_times": ["r²SCAN and HSE06 on the channel's crystal (4 atoms): 11 s on 16 vCPUs (Intel Xeon).", "melt, quench and vibrations of the glass with PET-MAD, 6 runs (114 atoms): 1,312 to 3,942 s each on 4 vCPUs (AMD EPYC, Intel Xeon).", "r²SCAN relaxation of the glass in the DFT code, 6 runs (114 atoms): 257 to 960 s each on 16 vCPUs (AMD EPYC, Intel Xeon).", "levels of the glass in the DFT code, once with HSE06 and twice with dielectric-dependent PBE0, 6 runs (114 atoms): 387 to 901 s each on 16 vCPUs (AMD EPYC, Intel Xeon).", "melt and quench of the insulator on the channel with PET-MAD, 10 runs (299 atoms): 1,217 to 10,978 s each on 16 vCPUs (AMD EPYC).", "r²SCAN relaxation of the stack in the DFT code, 10 runs (389 atoms): 311 to 1,018 s each on 16 vCPUs (AMD EPYC, Intel Xeon)."]}